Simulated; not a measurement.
{"material": "amorphous SiO₂/largely crystalline HfO₂ with an oxide layer of 50% Sr and 50% Y", "family": "dipole layers between amorphous silica and largely crystalline hafnia", "design": {"dopant": "Sr", "codopant": "Y", "share": 50}, "added_cations_1e14_per_cm2": {"Sr": 3.63, "Y": 3.63}, "method": "Learned potentials made this structure. NEP89 quenched the two films, and PET-MAD relaxed them, and then, with every mass set to 25 u, melted the middle of the stack at 5000 K, held it at 3200 K for 4.5 ps, cooled it to 1400 K in 9 ps and then to 100 K, and relaxed it. r²SCAN at 500 eV (PAW, Γ point, dipole correction) then relaxed it for up to 12 steps, towards 0.12 eV/Å. Atoms tagged 0 stayed where the potentials put them, and those tagged 2 moved as one body. The undoped stacks' and crystalline oxides' values were calculated beforehand in the DFT code, with the same PAW files. A threshold shift is the vacuum step of a blank, which is the same stack with a layer of HfO₂, less this stack's.", "check_against_measurements": "This method missed its check: for six elements, differences between mean shifts were 0.32 V off, where 0.25 was allowed and predicting no change gives 0.44. That supports a large change's direction, and not its size. The other quantities are unchecked. Measured with Sr alone, in other stacks: the most negative of five caps of unknown dose (Kirsch et al., Applied Physics Letters, 2008), whose shifts were 0.25 to 0.6 V in size (Sivasubramani et al., VLSI Symposium 2007). Measured with Y alone, in other stacks: −0.14 V for 0.1 nm of its oxide, and −0.22 V for 0.7 nm (Zheng et al., IEEE Transactions on Electron Devices, 2022).", "limits": "There is no silicon channel, gate metal or fixed charge, and the layer was put at the interface by hand. The potentials have no explicit long-range electrostatics. PET-MAD's energies favour large dipoles more than r²SCAN's do, so it probably exaggerates differences between layers. The slab's free faces can set its gap. The melt's height is fixed by an assumed volume for each oxide, which the added thickness mostly repeats.", "note": "This is one small glass. Its step scatters from glass to glass by 0.6 to 1.2 V, depending on the layer, so only the mean of many is a prediction. A state's shares are as the DFT code divides it among the atoms, and another division would give other shares.", "zero_of_the_shifts": "The blank only adds HfO₂ to HfO₂, which should shift nothing, yet its vacuum step lies 0.26 ± 0.05 V from that of the stack with no layer, for an unknown cause. So the zero of these shifts is unsure by about that much, and those from the blank were mostly more negative than the measured ones.", "threshold_shift_of_all_cells_V": {"mean": -0.611, "standard_error": 0.078, "cells": 128, "mean_from_the_stack_with_no_layer": -0.346}, "r2SCAN": {"vacuum_step_hafnia_less_silica_eV": -2.169, "slab_gap_eV": 2.81, "highest_filled_state_shares": {"Si": 0.04, "O": 0.93, "Hf": 0.0, "Sr": 0.03, "Y": 0.0}, "lowest_empty_state_shares": {"Si": 0.0, "O": 0.47, "Hf": 0.52, "Sr": 0.0, "Y": 0.0}, "threshold_shift_V": 0.773, "largest_force_left_eV_per_angstrom": 0.091, "dopants": {"Sr": {"effective_coordination_number": 4.55, "oxygen_bond_angstrom": 2.501, "share_of_its_oxygens_on_Si": 0.48, "share_of_its_oxygens_on_Hf": 0.62}, "Y": {"effective_coordination_number": 5.29, "oxygen_bond_angstrom": 2.263, "share_of_its_oxygens_on_Si": 0.74, "share_of_its_oxygens_on_Hf": 0.42}}, "Si_O_Si_bridges": 38, "oxygens_on_one_Si": 20, "O_O_bonds": 0}, "structure_from_the_learned_potentials": {"cell_angstrom": [10.5, 10.5, 29.0], "elements": "Si O O Si O O O O O O O O O O Si O O O O Si O Si O Si O O O Si O O Si O Si Si O O O O O Si O O Si Si Si Si Si O O O O O O Si Si O O O Si Si Si Si O O O O O O Si Si O O O O Hf O O Hf Hf O O Hf O O O O O Hf Hf O O Hf Hf O O Hf O O O O O Hf O O O Hf Hf Hf O O Hf O O O Hf O O O O O O O O Hf O Hf Hf Hf Hf O O O O O O O O Hf Hf Hf Hf O O O O Sr Y O Sr O Y Y Y O O O O Sr O O O Sr", "tags": "100111110011010010000000101011011001100100010100000110010011110011111001221221222221111112221121211121212221121212221122112211212111221212221111111111111111111111", "positions_angstrom": [[5.214, 5.287, 9.909], [6.033, 1.217, 6.348], [3.886, 8.082, 8.664], [0.78, 10.372, 16.644], [3.905, 1.721, 15.784], [0.553, 6.621, 12.55], [8.758, 7.828, 16.408], [5.785, 6.701, 10.479], [4.447, 2.524, 8.074], [1.002, 2.716, 5.311], [6.353, 9.152, 14.86], [6.076, 4.143, 10.728], [8.086, 0.843, 8.033], [1.53, 7.793, 9.834], [3.244, 1.565, 8.604], [6.092, 9.52, 7.88], [9.194, 3.624, 15.928], [9.304, 9.105, 8.082], [6.905, 5.936, 6.076], [1.547, 9.244, 5.915], [5.449, 5.414, 8.327], [9.769, 4.477, 8.543], [0.288, 3.91, 7.443], [2.596, 6.413, 6.038], [0.641, 5.514, 17.664], [10.462, 9.365, 5.636], [9.639, 0.584, 10.186], [6.982, 0.121, 7.05], [0.949, 9.117, 17.623], [8.657, 4.071, 11.956], [2.14, 1.703, 5.926], [7.444, 1.974, 10.514], [5.391, 7.966, 11.369], [4.805, 9.402, 8.851], [7.857, 9.764, 5.982], [9.145, 3.068, 9.081], [6.692, 8.25, 12.307], [8.753, 5.523, 7.853], [1.642, 5.239, 5.44], [2.51, 1.602, 14.82], [5.622, 3.816, 6.175], [9.032, 7.354, 6.019], [8.516, 5.862, 6.289], [7.645, 1.632, 13.587], [4.952, 2.414, 6.524], [9.503, 8.7, 15.257], [9.152, 8.893, 6.447], [4.192, 6.049, 6.018], [2.104, 0.169, 5.374], [2.278, 7.878, 5.333], [9.487, 4.816, 5.428], [2.877, 1.904, 10.138], [4.14, 7.543, 12.352], [5.515, 5.344, 6.691], [2.284, 7.912, 8.415], [5.196, 9.291, 10.45], [2.138, 6.531, 7.593], [2.01, 1.713, 7.562], [8.61, 1.553, 9.406], [4.072, 6.436, 13.572], [0.964, 6.837, 14.05], [7.352, 3.339, 11.41], [3.814, 0.082, 8.442], [1.738, 9.137, 7.518], [10.434, 5.303, 9.727], [1.484, 3.764, 12.059], [3.68, 4.964, 10.313], [2.984, 1.478, 13.271], [7.183, 9.231, 13.475], [0.465, 4.179, 5.853], [3.65, 2.209, 5.576], [1.922, 0.19, 15.563], [7.217, 10.312, 23.623], [1.969, 3.301, 23.64], [2.35, 5.65, 16.458], [1.97, 10.305, 23.628], [4.413, 6.798, 23.689], [1.647, 8.517, 19.46], [5.842, 3.301, 22.149], [9.657, 3.305, 23.686], [7.217, 3.308, 23.616], [0.597, 10.306, 22.156], [9.658, 6.808, 23.68], [7.653, 5.77, 15.481], [5.849, 3.679, 17.483], [8.774, 0.316, 19.784], [5.058, 1.323, 18.259], [9.273, 5.472, 16.648], [6.518, 7.344, 16.03], [1.969, 6.808, 23.639], [4.413, 3.296, 23.684], [0.599, 3.307, 22.165], [3.951, 3.009, 17.462], [9.233, 1.86, 13.552], [9.982, 5.056, 21.871], [3.834, 0.751, 19.762], [2.005, 8.553, 21.676], [0.39, 6.945, 19.995], [5.82, 10.459, 20.115], [9.796, 10.223, 15.817], [7.254, 8.555, 21.671], [4.532, 7.571, 18.562], [9.98, 8.557, 21.865], [0.581, 3.397, 20.029], [2.008, 5.058, 21.683], [8.512, 8.556, 23.253], [3.261, 1.548, 23.262], [7.074, 1.41, 19.384], [2.976, 4.633, 18.29], [7.255, 5.063, 21.667], [10.351, 1.547, 19.471], [4.412, 10.298, 23.687], [5.694, 6.22, 17.476], [9.658, 10.306, 23.679], [8.508, 1.556, 23.25], [7.252, 1.556, 21.665], [2.887, 6.874, 19.64], [2.699, 1.949, 18.754], [9.981, 1.559, 21.866], [4.726, 1.549, 21.865], [3.474, 9.409, 19.129], [0.233, 1.202, 17.463], [4.731, 5.052, 21.874], [3.261, 8.548, 23.262], [6.158, 3.217, 20.026], [1.522, 5.209, 19.535], [8.509, 5.056, 23.254], [8.845, 1.767, 16.598], [5.843, 10.302, 22.154], [7.181, 1.66, 15.169], [7.202, 0.225, 12.92], [0.883, 10.338, 20.056], [2.005, 1.561, 21.677], [4.729, 8.55, 21.871], [5.861, 6.691, 19.928], [7.219, 6.807, 23.633], [1.318, 2.678, 14.904], [0.6, 6.806, 22.162], [5.848, 6.802, 22.159], [3.264, 5.049, 23.267], [6.529, 4.963, 18.957], [5.192, 6.703, 14.689], [8.756, 2.537, 18.491], [8.306, 5.573, 18.383], [5.8, 8.769, 17.426], [0.891, 1.396, 11.453], [5.654, 0.231, 16.37], [6.651, 2.753, 12.861], [8.372, 8.37, 19.558], [4.234, 4.922, 13.095], [1.613, 5.732, 10.8], [3.615, 3.184, 11.87], [10.332, 3.804, 13.605], [0.475, 8.181, 14.814], [2.592, 6.667, 14.33], [3.595, 4.294, 15.873], [8.687, 8.744, 13.86], [9.633, 8.466, 10.092], [3.226, 7.248, 17.056], [0.421, 5.636, 15.054], [7.452, 0.611, 17.476], [5.904, 4.153, 14.967]]}, "structure_after_r2SCAN": {"cell_angstrom": [10.5, 10.5, 29.0], "elements": "Si O O Si O O O O O O O O O O Si O O O O Si O Si O Si O O O Si O O Si O Si Si O O O O O Si O O Si Si Si Si Si O O O O O O Si Si O O O Si Si Si Si O O O O O O Si Si O O O O Hf O O Hf Hf O O Hf O O O O O Hf Hf O O Hf Hf O O Hf O O O O O Hf O O O Hf Hf Hf O O Hf O O O Hf O O O O O O O O Hf O Hf Hf Hf Hf O O O O O O O O Hf Hf Hf Hf O O O O Sr Y O Sr O Y Y Y O O O O Sr O O O Sr", "tags": "100111110011010010000000101011011001100100010100000110010011110011111001221221222221111112221121211121212221121212221122112211212111221212221111111111111111111111", "positions_angstrom": [[5.204, 5.354, 9.896], [6.033, 1.217, 6.348], [3.886, 8.082, 8.664], [0.765, 10.612, 16.554], [3.924, 1.964, 15.7], [0.526, 6.746, 12.451], [8.802, 8.032, 16.281], [5.798, 6.757, 10.472], [4.447, 2.524, 8.074], [1.002, 2.716, 5.311], [6.371, 9.338, 14.786], [6.051, 4.195, 10.689], [8.086, 0.843, 8.033], [1.532, 7.819, 9.828], [3.244, 1.565, 8.604], [6.092, 9.52, 7.88], [9.166, 3.86, 15.787], [9.304, 9.105, 8.082], [6.905, 5.936, 6.076], [1.547, 9.244, 5.915], [5.449, 5.414, 8.327], [9.769, 4.477, 8.543], [0.288, 3.91, 7.443], [2.596, 6.413, 6.038], [0.636, 5.789, 17.552], [10.462, 9.365, 5.636], [9.617, 0.603, 10.207], [6.982, 0.121, 7.05], [0.91, 9.357, 17.529], [8.639, 4.19, 11.881], [2.14, 1.703, 5.926], [7.433, 2.037, 10.485], [5.404, 8.036, 11.341], [4.805, 9.402, 8.851], [7.857, 9.764, 5.982], [9.157, 3.069, 9.078], [6.694, 8.335, 12.287], [8.753, 5.523, 7.853], [1.642, 5.239, 5.44], [2.525, 1.801, 14.76], [5.622, 3.816, 6.175], [9.032, 7.354, 6.019], [8.516, 5.862, 6.289], [7.655, 1.758, 13.506], [4.952, 2.414, 6.524], [9.541, 8.904, 15.133], [9.152, 8.893, 6.447], [4.192, 6.049, 6.018], [2.104, 0.169, 5.374], [2.278, 7.878, 5.333], [9.487, 4.816, 5.428], [2.878, 1.93, 10.132], [4.117, 7.663, 12.281], [5.515, 5.344, 6.691], [2.284, 7.912, 8.415], [5.207, 9.36, 10.437], [2.138, 6.531, 7.593], [2.01, 1.713, 7.562], [8.604, 1.564, 9.4], [4.062, 6.559, 13.495], [0.957, 7.006, 13.936], [7.348, 3.427, 11.343], [3.814, 0.082, 8.442], [1.738, 9.137, 7.518], [10.434, 5.306, 9.72], [1.489, 3.843, 12.012], [3.67, 5.036, 10.283], [2.992, 1.609, 13.222], [7.19, 9.381, 13.391], [0.465, 4.179, 5.853], [3.65, 2.209, 5.576], [1.948, 0.403, 15.517], [7.204, 10.658, 23.498], [1.956, 3.647, 23.516], [2.354, 5.896, 16.348], [1.957, 10.651, 23.504], [4.4, 7.144, 23.565], [1.606, 8.832, 19.374], [5.829, 3.647, 22.024], [9.644, 3.651, 23.562], [7.204, 3.654, 23.492], [0.584, 10.652, 22.032], [9.646, 7.154, 23.556], [7.648, 6.007, 15.359], [5.901, 3.945, 17.371], [8.751, 0.69, 19.707], [5.075, 1.62, 18.143], [9.275, 5.714, 16.535], [6.502, 7.535, 15.924], [1.956, 7.154, 23.514], [4.4, 3.642, 23.56], [0.586, 3.653, 22.041], [3.982, 3.306, 17.343], [9.242, 1.996, 13.497], [9.969, 5.402, 21.746], [3.824, 1.043, 19.623], [1.993, 8.899, 21.552], [0.411, 7.243, 19.892], [5.842, 10.774, 19.98], [9.816, 10.434, 15.688], [7.241, 8.901, 21.547], [4.482, 7.859, 18.424], [9.967, 8.903, 21.74], [0.566, 3.727, 19.909], [1.996, 5.404, 21.559], [8.499, 8.902, 23.129], [3.248, 1.894, 23.137], [7.056, 1.79, 19.255], [2.992, 4.925, 18.18], [7.242, 5.409, 21.543], [10.331, 1.874, 19.361], [4.399, 10.644, 23.562], [5.631, 6.466, 17.374], [9.646, 10.652, 23.555], [8.496, 1.902, 23.126], [7.239, 1.902, 21.54], [2.875, 7.193, 19.507], [2.712, 2.245, 18.62], [9.968, 1.905, 21.742], [4.713, 1.895, 21.741], [3.453, 9.712, 18.957], [0.208, 1.443, 17.357], [4.718, 5.398, 21.749], [3.248, 8.894, 23.138], [6.105, 3.56, 19.914], [1.514, 5.52, 19.412], [8.496, 5.402, 23.129], [8.849, 2.01, 16.475], [5.83, 10.648, 22.03], [7.186, 1.803, 15.084], [7.191, 0.367, 12.821], [0.886, 10.683, 19.928], [1.992, 1.907, 21.552], [4.716, 8.896, 21.747], [5.851, 7.047, 19.801], [7.206, 7.153, 23.508], [1.329, 2.874, 14.842], [0.587, 7.152, 22.037], [5.835, 7.148, 22.035], [3.251, 5.395, 23.142], [6.517, 5.293, 18.848], [5.182, 6.866, 14.598], [8.749, 2.852, 18.342], [8.278, 5.867, 18.242], [5.88, 9.012, 17.366], [0.884, 1.442, 11.451], [5.676, 0.458, 16.291], [6.657, 2.873, 12.803], [7.981, 8.905, 19.236], [4.234, 5.047, 13.022], [1.617, 5.775, 10.754], [3.632, 3.258, 11.81], [10.331, 3.965, 13.51], [0.508, 8.389, 14.659], [2.578, 6.816, 14.222], [3.612, 4.549, 15.757], [8.714, 8.943, 13.744], [9.653, 8.492, 10.104], [3.232, 7.518, 16.882], [0.404, 5.839, 14.959], [7.476, 0.846, 17.412], [5.95, 4.345, 14.826]]}, "run_times": ["melt and quench of 2 cells with the learned potential PET-MAD, 64 runs (162 atoms): 1,998 to 7,492 s each on 4 vCPUs (AMD EPYC, Intel Xeon).", "r²SCAN relaxation, 128 runs (162 atoms): 122 to 1,138 s each on 16 vCPUs (AMD EPYC, Intel Xeon).", "HSE06 single point, 4 runs (162 atoms): 464 to 1,174 s each on 16 vCPUs (AMD EPYC, Intel Xeon)."]}